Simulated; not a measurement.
{"step": "Si• + H₂O → Si–OH + H", "site": "a dangling bond on Si, backed by two O and one Si", "place": "0.9 Å into the amorphous SiO₂ from interface 1, Si(001) under SiO₂", "stack": "SiO₂ on Si(001) (model 2)", "series": ["a molecule that passivates one dangling bond and frees an H atom (at H134, a dangling bond on Si, backed by two O and one Si) in a stack of SiO₂ on Si(001) (model 2), by the molecule", "the step X• + H₂O → X–OH + H (X is the site's own atom), at the dangling bonds in a stack of SiO₂ on Si(001) (model 2)"], "model": "The clean cell has 257 atoms and is 12.2 × 12.2 Å in the plane. It repeats 18 Å of Si and 12 Å of amorphous SiO₂, with no vacuum. In the plane the Si has r²SCAN's lattice constant (a = 5.444 Å). The film is one small, fully bonded network of about 2.2 g/cm³, which stands in for the glass. The channel's atoms with one, two and three bonds to O number 5, 4 and 3 at interface 1, and 3, 4 and 5 at interface 2. The cell is one of 48 networks that were annealed by switching bonds under a model of springs, with six H atoms on chosen sorts of site. The learned potential PET-MAD relaxed the lowest, and r²SCAN chose among eight for a low energy, a clean gap, a small field in the channel and a usual density. The cell was aged until 47 anneals and pushes with PET-MAD proposed nothing that r²SCAN put 0.01 eV lower. r²SCAN then relaxed its atoms and its period. A real interface has many local structures, and this is only one.", "method": "Plane-wave PAW DFT in our DFT code, with waves that fade out about a cutoff of 510 eV and end at 561, the one k-point (¼, ¼, ¼) and 0.01 eV of Gaussian smearing. A model of springs sketched routes for this step, with its possible partners and the sides from which they meet. PET-MAD and another learned potential followed those, and proposed 7 routes. The meta-GGA r²SCAN took a single point at each one's top, and relaxed the ends of each, with all atoms free in a fixed lattice. It ran a climbing-image nudged elastic band of five inner images on 4 of them, and the one with about the lowest top is given, with a preference for the named bonds and for low ends. The screened hybrid HSE06 then relaxed that route's ends and band again. The values in the double range-separated hybrid HISS and the long-range corrected hybrid LC-ωPBE are single points on HSE06's structures. The values in r²SCAN+rVV10 and the GGA RPBE are single points on r²SCAN's structures. The periodic images of each stage's fitted dipole are removed by this study's own model of layered dielectrics. Every functional's start, top and end were solved with a search for lower electronic states. This is one step at one site of one model, and another mechanism can be lower. The energies have no vibrations, tunnelling or temperature.", "known_errors": "Against 10 measured activation energies of H₂'s reaction with dangling bonds and of the H's loss, with zero-point terms, HSE06 was 0.35 eV off on average (16% of their size). That missed our marks, but beat predicting no change between like cases. The others' mean misses were: HISS 0.36 eV (17%), r²SCAN 0.39 eV (18%). At the Si and Ge of a channel, its barriers counted from H₂ in the gas were on average 0.33 eV too low (21%), and its energies to free an H atom 0.48 eV too high (18%). Some of the measured barriers count from H₂ dissolved in the oxide, which could move that first error by 0.1 eV (6%) either way. Those are all in Si, SiGe, SiC or SiO₂, and no other material's, passivant's or step's energy was checked. In 162 cases drawn at random, a wider search from another seed found a top over 0.1 eV lower in r²SCAN for 11, by up to 1.05 eV (65% of its barrier). In 124 cases, VASP's r²SCAN barrier on the same structures differed by 0.01 eV on average (0.9%). A site alone was relaxed once from the clean stack's structure, with no search for lower forms. ", "notes": ["In HSE06 and r²SCAN the step between the relaxed ends differs from its name, as Si133–O256 also breaks and Si120–O256 also forms.", "In HSE06, HISS, LC-ωPBE, r²SCAN, r²SCAN+rVV10 and RPBE the start has spin or a change of bonds elsewhere in the stack. Its energy then depends on this thin cell, so no barrier or reaction energy uses it."], "conventions": "The reaction energy is the end's less the start's. Each is this route's own local minimum, with the reactants or the products side by side, and their lowest form can lie well under it. Atoms keep their numbers in the clean stack, but for added ones and the site's own H, which follow those, and z runs across the layers. Each near atom is given in one periodic image, so a bond may cross the cell's edge. An IAO charge is an atom's charge in our DFT code's intrinsic atomic orbitals.", "bonds_in_HSE06": {"broken": ["Si133–O256", "O258–H260"], "formed": ["Si120–O256", "Si133–O258"]}, "reverse_barrier_eV": {"HSE06": 0.65, "HISS": 0.85, "LC-ωPBE": 0.99, "r²SCAN": 0.53, "r²SCAN+rVV10": 0.53, "RPBE": 0.4}, "eV over the neutral dangling bond alone and H₂O in the gas": {"top": {"HSE06": 0.59, "HISS": 0.65, "LC-ωPBE": 0.78, "r²SCAN": 0.25, "r²SCAN+rVV10": 0.04, "RPBE": 0.83}, "end": {"HSE06": -0.06, "HISS": -0.2, "LC-ωPBE": -0.22, "r²SCAN": -0.29, "r²SCAN+rVV10": -0.49, "RPBE": 0.42}}, "paths": {"HSE06": {"distance_along_it_angstrom": [0.0, 1.71, 3.46, 4.95, 6.03, 7.98, 10.32], "uncorrected_energy_eV": [0.0, 0.13, 1.44, 2.37, 1.84, 1.8, 1.72], "lengths_angstrom": {"Si120–O256": [3.09, 3.01, 1.87, 1.7, 1.7, 1.69, 1.69], "Si133–O256": [1.65, 1.65, 2.36, 3.45, 3.39, 3.42, 3.45], "Si133–O258": [3.74, 3.07, 1.96, 1.7, 1.62, 1.62, 1.63], "O258–H260": [0.96, 0.96, 0.96, 1.34, 2.32, 2.66, 4.77]}}, "r²SCAN": {"distance_along_it_angstrom": [0.0, 1.55, 3.47, 4.97, 6.13, 8.52, 10.96], "uncorrected_energy_eV": [0.0, 0.08, 1.37, 2.21, 1.73, 1.74, 1.67], "lengths_angstrom": {"Si120–O256": [3.08, 3.04, 1.97, 1.7, 1.7, 1.7, 1.7], "Si133–O256": [1.65, 1.65, 2.15, 3.41, 3.4, 3.4, 3.42], "Si133–O258": [3.73, 3.22, 2.1, 1.7, 1.63, 1.63, 1.63], "O258–H260": [0.96, 0.96, 0.97, 1.35, 2.56, 2.62, 4.82]}}}, "hydrogen's_vibrations_in_r²SCAN": {"moving_atoms_with_all_others_held": ["H260"], "harmonic_modes_per_cm": {"start": [373, 1164, 3675], "top": ["1368i", 298, 580], "end": [146, 194, 262]}, "zero_point_energy_to_add_eV": {"barrier": {"H": -0.269, "D": -0.19}, "reverse_barrier": {"H": 0.017, "D": 0.012}, "reaction_energy": {"H": -0.286, "D": -0.202}}}, "rates": {"about": "Estimates as (kT/h) exp(−barrier/kT), with any zero-point term above, and with no entropy or tunnelling. They are for atoms that already lie as at that end, so the supply of a reactant isn't in them. A barrier under 0.15 eV has none, nor has a path with no top between its ends, or an end that is held or that lies over a dip. The isotope ratio is from the harmonic partition functions of the modes above. An error of 0.1 eV is a factor of 18 at 125 °C, and of 6 at 400 °C.", "reverse at 125 °C": {"log10_per_second": {"HSE06": 4.5, "HISS": 1.9, "LC-ωPBE": 0.2, "r²SCAN": 6.0, "r²SCAN+rVV10": 6.0, "RPBE": 7.6}, "spread_in_decades": 7.4, "rate_over_that_with_D_for_every_moving_H": 1.3}, "reverse at 400 °C": {"log10_per_second": {"HSE06": 8.2, "HISS": 6.7, "LC-ωPBE": 5.6, "r²SCAN": 9.1, "r²SCAN+rVV10": 9.1, "RPBE": 10.0}, "spread_in_decades": 4.4, "rate_over_that_with_D_for_every_moving_H": 1.4}}, "electrons_in_HSE06": {"gap of Si, eV": 1.13, "start": {"iao_charges": {"O258": -0.8, "H259": 0.39, "H260": 0.4, "Si133": 1.48}, "hirshfeld_spins": {"Si120": 0.52}}, "top": {"iao_charges": {"O258": -0.75, "H259": 0.4, "H260": 0.04, "Si133": 1.4}, "hirshfeld_spins": {"H260": 0.44, "O258": 0.12, "Si133": 0.07}, "localised orbitals over the valence edge of Si": [{"eV": 1.14, "spin": "up", "filling": 1.0, "largest_shares": {"H260": 0.47, "O258": 0.12}}]}, "end": {"iao_charges": {"O258": -0.85, "H259": 0.4, "H260": 0.01, "Si133": 1.48}, "hirshfeld_spins": {"H260": 0.84}, "localised orbitals over the valence edge of Si": [{"eV": -3.01, "spin": "up", "filling": 1.0, "largest_shares": {"H260": 0.71}}]}}, "ends_in_HSE06": {"start": [{"atom": "O258", "bonds_angstrom": {"H259": 0.959, "H260": 0.961}, "bond_angles_degrees": [105.7]}, {"atom": "H259", "bonds_angstrom": {"O258": 0.959}}, {"atom": "H260", "bonds_angstrom": {"O258": 0.961}}, {"atom": "Si133", "bonds_angstrom": {"O234": 1.624, "O215": 1.642, "O256": 1.647, "Si126": 2.425}, "bond_angles_degrees": [106.1, 106.1, 109.4, 110.2, 111.9, 112.9]}], "end": [{"atom": "O258", "bonds_angstrom": {"H259": 0.964, "Si133": 1.626}, "bond_angles_degrees": [119.4]}, {"atom": "H259", "bonds_angstrom": {"O258": 0.964}}, {"atom": "H260", "bonds_angstrom": {}}, {"atom": "Si133", "bonds_angstrom": {"O258": 1.626, "O234": 1.633, "O215": 1.643, "Si126": 2.461}, "bond_angles_degrees": [101.2, 106.0, 109.0, 109.3, 114.5, 115.9]}]}, "near_atoms_in_HSE06_angstrom": {"start": {"H260": [-0.99, -0.05, 0.76], "O258": [-0.88, 0.13, -0.18], "H259": [-0.92, 1.09, -0.27], "Si133": [-0.27, -1.06, -3.67], "O215": [1.24, -1.11, -3.03], "O246": [-1.28, -2.82, -0.16], "O203": [-1.27, 0.04, 2.9], "O234": [-1.35, -1.56, -2.56], "O250": [0.6, 1.8, 2.73], "O244": [-0.53, 2.8, -1.76], "Si9": [-2.19, -2.39, -1.45], "Si153": [2.58, -0.25, -2.68], "Si158": [-0.88, 1.56, 3.3], "H141": [0.37, 3.63, 0.41], "O211": [2.19, 1.3, -2.84], "O243": [-3.57, -1.59, -1.13], "Si140": [0.53, 3.78, -1.04], "O245": [-1.89, 2.54, 2.53], "O197": [-3.06, 2.87, 0.15], "O231": [-2.0, -2.47, 2.91], "Si146": [-1.55, 2.7, -3.03], "O233": [-4.4, 0.87, -0.84], "O220": [-3.05, 2.45, -2.44], "Si126": [-0.8, 1.12, -4.59], "O222": [4.58, -0.24, 0.99], "Si1": [-4.69, -0.51, -1.6], "O251": [-4.29, 0.87, 3.82], "O256": [-0.38, -2.12, -4.93], "O180": [-4.38, -3.59, 2.99], "Si120": [2.3, -1.56, -6.36], "O198": [5.72, -3.08, 1.68], "Si115": [-1.49, -2.63, -6.07]}, "top, those over 0.1 Å from the start": {"H260": [0.0, 0.0, 0.0], "O258": [-0.49, 0.31, -1.21], "H259": [-0.48, 1.29, -1.24], "Si133": [-0.29, -0.47, -2.71], "O215": [1.26, -0.99, -2.67], "O234": [-1.29, -1.75, -2.55], "Si9": [-2.21, -2.48, -1.41], "Si153": [2.66, -0.19, -2.54], "H141": [0.35, 3.75, 0.4], "O211": [2.3, 1.34, -2.88], "Si146": [-1.59, 2.8, -3.06], "O220": [-3.07, 2.58, -2.44], "O222": [4.7, -0.19, 1.11], "O256": [0.28, -2.17, -5.65], "Si120": [1.81, -1.71, -6.22], "Si115": [-1.23, -2.62, -6.27]}, "end, those over 0.1 Å from the start": {"H260": [-4.28, -0.8, 1.59], "O258": [-0.65, 0.28, -1.32], "H259": [-0.48, 1.22, -1.23], "Si133": [-0.3, -0.47, -2.72], "O215": [1.26, -0.97, -2.69], "O234": [-1.28, -1.78, -2.63], "O244": [-0.52, 2.91, -1.79], "Si153": [2.67, -0.18, -2.54], "H141": [0.37, 3.76, 0.39], "O211": [2.32, 1.36, -2.87], "Si140": [0.55, 3.88, -1.05], "Si146": [-1.56, 2.81, -3.06], "O233": [-4.34, 0.92, -0.91], "O220": [-3.05, 2.61, -2.44], "O222": [4.72, -0.18, 1.09], "O256": [0.3, -2.17, -5.66], "Si120": [1.83, -1.71, -6.23], "Si115": [-1.21, -2.62, -6.27]}}, "other_routes_in_r²SCAN": ["Its top lies 0.09 eV over the given one's, and in it Si133–O256 also breaks and Si120–O256 also forms.", "Its top lies 0.00 eV over the given one's, and in it Si133–O258 doesn't change as named.", "It came to the given one's energies again."], "run_times": ["r²SCAN relaxation in our DFT code (257 atoms): 65 s on 16 vCPUs (AMD EPYC).", "r²SCAN single point with a search for lower states in our DFT code, 5 runs (256 to 259 atoms): 113 to 498 s each on 16 vCPUs (AMD EPYC, Intel Xeon, Intel Xeon 6975P-C).", "sketches of the reaction's routes from a model of springs: 5 s on 2 vCPUs (AMD EPYC).", "searches for saddles and their ends with a learned potential, and not DFT (259 atoms): 99 s on one shared H100.", "r²SCAN single point in our DFT code, 7 runs (259 atoms): 62 to 223 s each on 16 vCPUs (AMD EPYC, Intel Xeon).", "r²SCAN relaxation of a reaction's end in our DFT code, 15 runs (256 to 259 atoms): 146 to 1,366 s each on 16 vCPUs (AMD EPYC, Intel Xeon).", "search of the reaction's routes with the learned potential PET-MAD (259 atoms): 822 s on 16 vCPUs (AMD EPYC).", "r²SCAN elastic band in our DFT code, 4 runs (259 atoms): 1,095 to 2,976 s each on 32 vCPUs (AMD EPYC, Intel Xeon).", "HSE06 relaxation in our DFT code (257 atoms): 22 s on one H200.", "HSE06 single point with a search for lower states in our DFT code (257 atoms): 37 s on one H200.", "HSE06 relaxation of a reaction's end in our DFT code (259 atoms): 633 s on 16 vCPUs (AMD EPYC).", "HSE06 relaxation of a reaction's end in our DFT code, 2 runs (256 to 259 atoms): 22 to 26 s each on one H100.", "HSE06 elastic band in our DFT code (259 atoms): 306 s on one H100.", "HSE06 single point with a search for lower states in our DFT code, 4 runs (256 to 259 atoms): 38 to 44 s each on one H100.", "HISS single point with a search for lower states in our DFT code, 4 runs (256 to 259 atoms): 50 to 62 s each on one H100.", "HISS single point with a search for lower states in our DFT code (257 atoms): 46 s on one H200.", "RPBE single point with a search for lower states in our DFT code, 5 runs (256 to 259 atoms): 91 to 350 s each on 16 vCPUs (AMD EPYC, Intel Xeon).", "r²SCAN+rVV10 single point with a search for lower states in our DFT code, 5 runs (256 to 259 atoms): 157 to 458 s each on 16 vCPUs (AMD EPYC).", "LC-ωPBE single point with a search for lower states in our DFT code, 4 runs (256 to 259 atoms): 86 to 131 s each on one H100.", "LC-ωPBE single point with a search for lower states in our DFT code (257 atoms): 88 s on one H200.", "r²SCAN displacements of hydrogen in our DFT code, 3 runs (259 atoms): 341 to 506 s each on 16 vCPUs (AMD EPYC, Intel Xeon 6975P-C)."]}